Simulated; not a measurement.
{"formula": "Mg3Au", "space_group": "P-3c1", "property": "phonon spectrum", "method": {"name": "harmonic phonons by finite displacements in r²SCAN", "program": "Our DFT code for the forces and phonopy 4.13 for the interpolation, with our own scripts for the force constants and sums", "known_error": "In our tests of r²SCAN, 11 of 136 crystals with a measured structure had an imaginary mode, and in 7 crystals whose lowest mode was at 20i to 73i cm⁻¹, VASP's lay within 9 cm⁻¹ of it."}, "notes": ["The electrons are smeared by 0.15 eV, which weakens any anomaly that comes from the Fermi surface.", "The zone's boundary is listed only where a wave doubles the cell.", "The k-points can move a metal's low modes far: in our tests a denser mesh raised one by half in one metal, and made a large imaginary one real in another.", "A negative frequency is an imaginary one.", "Wavevectors q are in the reciprocal axes of the conventional cell.", "The values leave out spin–orbit coupling."], "caution": "Some of these results are doubtful; see the notes after them.", "structure": {"cell": {"a": 8.058, "c": 8.49}, "sites": [["Mg", "2a", 0, 0, 0.25], ["Mg", "4d", "1/3", "2/3", 0.1848], ["Mg", "12g", 0.0536, 0.3662, 0.4216], ["Au", "6f", 0.661, 0, 0.25]], "relaxed_in": "r²SCAN", "starting_structure": "a measured one from the Crystallography Open Database"}, "values": {"has_imaginary_modes": null, "highest_frequency_cm-1": 317, "optical_frequencies_at_gamma_cm-1": [-4, -4, 58, 58, 62, 63, 63, 65, 65, 73, 73, 76, 76, 79, 80, 88, 90, 90, 112, 120, 124, 124, 135, 135, 136, 150, 150, 155, 155, 167, 167, 172, 175, 176, 178, 186, 186, 199, 199, 214, 219, 219, 229, 229, 229, 243, 243, 244, 244, 247, 250, 250, 251, 252, 256, 260, 269, 269, 278, 278, 278, 278, 289, 292, 292, 307, 307, 317, 317], "frequencies_at_zone_boundary_cm-1": {"A": [-12, -12, 42, 42, 42, 42, 64, 64, 64, 64, 67, 67, 74, 74, 74, 74, 76, 76, 88, 88, 106, 106, 133, 133, 133, 133, 136, 136, 145, 145, 145, 145, 154, 154, 179, 179, 181, 181, 181, 181, 205, 205, 205, 205, 227, 227, 233, 233, 233, 233, 244, 244, 248, 248, 248, 248, 254, 254, 272, 272, 272, 272, 278, 278, 294, 294, 294, 294, 305, 305, 305, 305], "M": [27, 44, 46, 46, 49, 52, 55, 59, 62, 68, 70, 70, 72, 74, 77, 78, 79, 79, 83, 83, 84, 85, 128, 129, 129, 130, 135, 142, 146, 147, 147, 156, 158, 170, 174, 180, 184, 187, 187, 200, 200, 204, 212, 215, 218, 220, 223, 226, 226, 232, 235, 243, 249, 249, 251, 256, 257, 259, 263, 275, 276, 281, 286, 287, 289, 289, 294, 297, 298, 302, 302, 307], "L": [43, 43, 50, 50, 57, 57, 65, 65, 67, 67, 69, 69, 73, 73, 76, 76, 83, 83, 84, 84, 99, 99, 103, 103, 132, 132, 135, 135, 141, 141, 158, 158, 172, 172, 176, 176, 191, 191, 196, 196, 204, 204, 211, 211, 217, 217, 225, 225, 231, 231, 232, 232, 235, 235, 258, 258, 262, 262, 267, 267, 277, 277, 290, 290, 293, 293, 293, 293, 297, 297, 302, 302]}, "dispersion_cm-1": {"(ζ, 0, 0)": {"ζ = 0": [-4, -4, 0, 0, 0, 58, 58, 62, 63, 63, 65, 65, 73, 73, 76, 76, 79, 80, 88, 90, 90, 112, 120, 124, 124, 135, 135, 136, 150, 150, 155, 155, 167, 167, 172, 175, 176, 178, 186, 186, 199, 199, 214, 219, 219, 229, 229, 229, 243, 243, 244, 244, 247, 250, 250, 251, 252, 256, 260, 269, 269, 278, 278, 279, 279, 289, 292, 292, 307, 307, 317, 317], "ζ = 1/4*": [19, 27, 28, 35, 48, 49, 57, 62, 62, 64, 65, 70, 71, 73, 76, 77, 80, 81, 87, 88, 88, 95, 119, 127, 134, 135, 136, 138, 146, 148, 148, 154, 169, 170, 173, 175, 177, 187, 188, 190, 199, 199, 210, 219, 220, 226, 227, 227, 237, 237, 240, 243, 246, 250, 250, 251, 253, 262, 264, 266, 274, 279, 280, 283, 285, 290, 293, 295, 301, 303, 313, 314], "ζ = 1/2": [27, 44, 46, 46, 49, 52, 55, 59, 62, 68, 70, 70, 72, 74, 77, 78, 79, 79, 83, 83, 84, 85, 128, 129, 129, 130, 135, 142, 146, 147, 147, 156, 158, 170, 174, 180, 184, 187, 187, 200, 200, 204, 212, 215, 218, 220, 223, 226, 226, 232, 235, 243, 249, 249, 251, 256, 257, 259, 263, 275, 276, 281, 286, 287, 289, 289, 294, 297, 298, 302, 302, 307]}, "(ζ, ζ, 0)": {"ζ = 0": [-4, -4, 0, 0, 0, 58, 58, 62, 63, 63, 65, 65, 73, 73, 76, 76, 79, 80, 88, 90, 90, 112, 120, 124, 124, 135, 135, 136, 150, 150, 155, 155, 167, 167, 172, 175, 176, 178, 186, 186, 199, 199, 214, 219, 219, 229, 229, 229, 243, 243, 244, 244, 247, 250, 250, 251, 252, 256, 260, 269, 269, 278, 278, 279, 279, 289, 292, 292, 307, 307, 317, 317], "ζ = 1/3*": [29, 38, 38, 47, 52, 52, 62, 62, 64, 69, 69, 71, 75, 76, 76, 76, 79, 79, 80, 83, 83, 88, 126, 126, 131, 131, 139, 141, 141, 148, 151, 151, 157, 166, 179, 179, 183, 195, 195, 196, 201, 208, 208, 216, 216, 219, 224, 224, 224, 231, 231, 245, 245, 247, 252, 252, 252, 268, 268, 280, 281, 283, 283, 285, 285, 288, 294, 294, 300, 303, 303, 303], "ζ = 1/2": [27, 44, 46, 46, 49, 52, 55, 59, 62, 68, 70, 70, 72, 74, 77, 78, 79, 79, 83, 83, 84, 85, 128, 129, 129, 130, 135, 142, 146, 147, 147, 156, 158, 170, 174, 180, 184, 187, 187, 200, 200, 204, 212, 215, 218, 220, 223, 226, 226, 232, 235, 243, 249, 249, 251, 256, 257, 259, 263, 275, 276, 281, 286, 287, 289, 289, 294, 297, 298, 302, 302, 307]}, "(0, 0, ζ)": {"ζ = 0": [-4, -4, 0, 0, 0, 58, 58, 62, 63, 63, 65, 65, 73, 73, 76, 76, 79, 80, 88, 90, 90, 112, 120, 124, 124, 135, 135, 136, 150, 150, 155, 155, 167, 167, 172, 175, 176, 178, 186, 186, 199, 199, 214, 219, 219, 229, 229, 229, 243, 243, 244, 244, 247, 250, 250, 251, 252, 256, 260, 269, 269, 278, 278, 279, 279, 289, 292, 292, 307, 307, 317, 317], "ζ = 1/4*": [-11, -8, 23, 23, 42, 54, 54, 63, 63, 65, 65, 67, 74, 74, 76, 76, 78, 78, 87, 90, 95, 116, 121, 126, 126, 137, 137, 137, 145, 145, 151, 151, 163, 164, 173, 173, 179, 180, 185, 185, 200, 200, 215, 215, 219, 229, 229, 230, 240, 240, 246, 246, 246, 246, 249, 249, 252, 255, 268, 270, 270, 276, 276, 283, 283, 286, 297, 297, 303, 303, 314, 314], "ζ = 5/12*": [-12, -11, 36, 36, 46, 46, 61, 64, 64, 65, 65, 70, 74, 74, 75, 75, 76, 77, 88, 89, 102, 110, 130, 130, 131, 136, 136, 138, 143, 143, 147, 147, 155, 156, 178, 178, 179, 180, 183, 183, 202, 202, 208, 208, 224, 229, 231, 231, 236, 236, 243, 244, 247, 247, 249, 249, 253, 254, 271, 271, 273, 273, 275, 281, 290, 290, 297, 297, 302, 302, 308, 308], "ζ = 1/2": [-12, -12, 42, 42, 42, 42, 64, 64, 64, 64, 67, 67, 74, 74, 74, 74, 76, 76, 88, 88, 106, 106, 133, 133, 133, 133, 136, 136, 145, 145, 145, 145, 154, 154, 179, 179, 181, 181, 181, 181, 205, 205, 205, 205, 227, 227, 233, 233, 233, 233, 244, 244, 248, 248, 248, 248, 254, 254, 272, 272, 272, 272, 278, 278, 294, 294, 294, 294, 305, 305, 305, 305]}}, "density_of_states": {"bin_width_cm-1": 20, "percent_of_modes": [0, 2, 7, 14, 6, 2, 6, 6, 6, 6, 6, 9, 8, 6, 11, 4], "percent_imaginary": 0.1}, "mean_frequency_cm-1": null, "zero_point_energy_meV_per_atom": null, "vibrational_entropy_J_per_K_mol_atoms": null, "isochoric_heat_capacity_J_per_K_mol_atoms": null}, "ground_state": {"method": "r²SCAN", "program": "our DFT code", "energy_above_hull_meV_per_atom": 0, "magnetic_order": "none"}, "notes_on_the_results": {"notes": ["The force constants are from frozen waves at 4 distinct wavevectors, on a superlattice that is at least 16 Å across. The softest waves were calculated again with more k-points. One more wave was calculated, where the interpolation was imaginary.", "It isn't settled whether any mode is imaginary. The lowest calculated mode is 13i cm⁻¹ at q = (0, 0, 1/3). That mode's stiffness is within the calculation's noise of zero. It has 85% of its kinetic energy on Mg and 15% on Au. Mg moves furthest.", "The sums over the modes don't count as values, since they need every mode to be real, which is in doubt. With every imaginary mode taken as a real one of the same size, the sums over the zone give a mean frequency of 173 cm⁻¹, a zero-point energy of 32.3 meV per atom, and at 298 K an entropy of 34.5 and a heat capacity of 23.3 J/(K·mol of atoms).", "The dispersion's lines are in the reciprocal axes of the conventional cell, and run from Γ up to the wave that doubles the primitive cell. A point with * is interpolated, which is least sure for the lowest branches, and can make a real mode imaginary. Here the interpolation may well make the lowest modes too soft."]}, "run_times": {"this_property": ["Our DFT code, r²SCAN single point, 113 runs: from 13 s (24 atoms, 6×6×6 k-mesh) to 8.1 min (48 atoms, 256 k-points) on 16 vCPUs, summing to 4.7 h.", "phonopy, phonon spectrum and thermal properties from given force constants (24 atoms): 2 s on 4 vCPUs (AMD EPYC).", "phonopy, phonon density of states from given force constants (24 atoms): 2 s on 4 vCPUs (AMD EPYC).", "phonopy, phonon dispersion from given force constants (24 atoms): 2 s on 4 vCPUs (AMD EPYC).", "Together these used 76 vCPU-hours."]}}